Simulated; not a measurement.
{"formula": "KScSn2Br8", "space_group": "P2/m", "property": "orbital make-up of the electronic states", "method": {"name": "r²SCAN+rVV10, with Löwdin's projections of the states", "program": "our DFT code", "known_error": "In our tests on 61 crystals, our DFT code and VASP agreed within 0.05 eV on a centre and 1 point on a share nine times in ten, but another choice of orbitals often changes a share by 10 to 60% of itself, and typically moves a centre by 0.1 eV, or by 0.3 for an early metal's d and 0.7 for a metal's p."}, "notes": ["Our DFT code projects the states on free atoms' orbitals, made orthogonal by Löwdin's method, and our own script averages over energy, so counts and shares are approximate.", "A shell's centre is the mean energy of the middle 80% of its filled states, over all its element's atoms, and its marks are the means around their 10% and 90% points. Its count includes its share of the bonds, so a formally empty shell has one too.", "Energies are from the valence-band top, and states are counted down to −17 eV. A shell may have gaps between its marks, so its centre is a mean and needn't be a level. Weight in a distant band can pull a mark far out, and the centre too.", "The shares of the highest filled and the lowest empty state are means over any states that are degenerate with them. Those within 0.3 eV can differ, since a flatter band nearby can outweigh that state.", "The rest of the states lies in shells that aren't named, such as most elements' outer s, or in no orbital, as between the atoms. Most metals' empty p shells aren't projected on, so their neighbours' counts and shares take in part of that weight.", "The d shell of Sc is wide enough to take in part of the neighbours' states, so its weight in the filled states can be too high.", "These states are calculated without spin–orbit coupling, which would split Br 4p and Sn 5p.", "The remaining notes are on the crystal's structure and ground state.", "The gap of a halide in r²SCAN+rVV10 is typically 25 to 35% too narrow, by our tests."], "values": {"filled_shells": {"K 3p": {"electrons_per_atom": 6.0, "centre_eV": -12.51, "lower_mark_eV": -12.6, "upper_mark_eV": -12.5}, "Sc 3d": {"electrons_per_atom": 1.5, "centre_eV": null, "lower_mark_eV": null, "upper_mark_eV": -1.3}, "Sn 5s": {"electrons_per_atom": 2.0, "centre_eV": -5.06, "lower_mark_eV": -7.2, "upper_mark_eV": -0.4}, "Sn 5p": {"electrons_per_atom": 1.4, "centre_eV": null, "lower_mark_eV": null, "upper_mark_eV": -2.1}, "Br 4p": {"electrons_per_atom": 5.4, "centre_eV": -2.23, "lower_mark_eV": -3.7, "upper_mark_eV": -1.0}}, "shares_within_0.3_eV_of_the_valence_band_top_percent": {"Br 4p": 70, "Sn 5s": 26, "Sc 3d": 2, "Sn 5p": 1, "the rest": 2}, "shares_within_0.3_eV_of_the_conduction_band_bottom_percent": {"Sc 3d": 72, "Sn 5p": 18, "Br 4p": 6, "the rest": 4}, "shares_of_the_highest_filled_state_percent": {"Br 4p": 70, "Sn 5s": 26, "Sc 3d": 2, "Sn 5p": 1, "the rest": 1}, "shares_of_the_lowest_empty_state_percent": {"Sc 3d": 71, "Sn 5p": 24, "Br 4p": 2, "the rest": 3}}, "structure": {"cell": {"a": 6.582, "b": 8.723, "c": 6.998, "beta": 91.5}, "sites": [["K", "1a", 0, 0, 0], ["Sc", "1b", 0, 0.5, 0], ["Sn", "2l", 0.5, 0.2546, 0.5], ["Br", "2m", 0.2635, 0, 0.628], ["Br", "2n", 0.2145, 0.5, 0.6818], ["Br", "4o", 0.2467, 0.2859, 0.144]], "relaxed_in": "r²SCAN+rVV10", "starting_structure": "a calculated one from the Alexandria database"}, "ground_state": {"method": "r²SCAN+rVV10", "program": "our DFT code", "energy_above_hull_meV_per_atom": 71, "magnetic_order": "none"}, "notes_on_the_results": {"notes": ["Part of Sc 3d lies far down, among the s bands, which pull its lower mark down to −9.4 eV, and can pull its centre too, which comes out at −2.81 eV, so neither is given as a value.", "Part of Sn 5p lies far down, among the s bands, which pull its lower mark down to −14.3 eV, and can pull its centre too, which comes out at −4.32 eV, so neither is given as a value.", "The highest energy at which K 3p holds most of the states is −12.48 eV, and the next band begins 5.70 eV above that."]}, "run_times": {"this_property": ["Our DFT code, r²SCAN+rVV10 single point with density of states (12 atoms, 48 k-points, 504-point k-mesh for the density of states): 16 s on 16 vCPUs (AMD EPYC)."]}}